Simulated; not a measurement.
{"property": "capture of carriers at a defect's level", "host": "hafnon, HfSiO₄", "formula": "HfSiO4", "space_group": "I4_1/amd", "defect": "Mn on a site of Hf", "symbol": "Mn_Hf", "level": "(-1/-2)", "series": ["Capture at the levels of Mn_Hf in hafnon, HfSiO₄", "Capture at the (-1/-2) level of Mn_Hf in hafnon, HfSiO₄, alone and with a neighbouring defect", "Capture at the (-1/-2) level of defects on a site of Hf in hafnon, HfSiO₄", "Capture at the (-1/-2) level of Mn on a cation's site, in several hosts"], "method": "Every value is calculated by DFT, and not measured, in our plane-wave PAW DFT code. Each is under its method's name: the screened hybrid HSE06; DD-r²SCAN, which is r²SCAN with a share of 1/ε∞ = 0.269 of unscreened exact exchange; the middle-range hybrid HISS; or plain r²SCAN, whose gap is too narrow. The cell has 180 sites, on r²SCAN's lattice, with one mean-value k-point and smooth cutoffs centred on 510 eV (HSE06 and HISS) and 540 eV (DD-r²SCAN and r²SCAN). Each charge's start came from a search of many sites, shapes and spins in r²SCAN and HSE06. HSE06 relaxed those starts. To find two states that a downhill path joins, one charge's structure is then given the other charge and relaxed. Each method relaxed both states at those spins, and followed each along the line through the minima, with closed shells kept unpolarised. Lower electronic states were searched for at both minima's structures, and not at the other points. The points take a looser SCF tolerance than the default, which moved a test's energy by under 0.2 meV. Where the carrier leaves its orbital on the defect, the difference of the two curves is extended as a straight line. Levels have Kumagai and Oba's correction (Phys. Rev. B 89, 195205), and count from that method's own band edges. The ions beyond the cell are added, as a second vibration that a point charge displaces, to the relaxation energies, Huang–Rhys factors, light, barriers and cross-sections. Cross-sections follow Alkauskas, Yan and Van de Walle (Phys. Rev. B 90, 075202), on each method's anharmonic curves. All take HSE06's electron–phonon coupling with the bands within 26 meV of the edge, uncorrected for the cell's charge, and a point charge's Sommerfeld factor at HSE06's harmonic mean mass. That analysis is by our own code. There is no spin–orbit coupling, dispersion term, vibrational entropy or narrowing of the gap by vibrations.", "lab_check": {"result": "This kind missed most of the marks that were set before it was compared with measurements. Only its levels passed. The figures are HSE06's, mostly for Si, Ge and GaN, and no gate oxide or silicon nitride was checked.", "levels": "Passed in HSE06 and DD-r²SCAN, and missed in the other two. 55 of 57 were found, and missed by 0.13 eV on average (10% of the gap), and by up to 0.67. DD-r²SCAN's missed by 0.13, HISS's by 0.18 and r²SCAN's by 0.28. Differences within a host missed by 0.14 eV, which is 90% of their mean size, though those over 0.2 eV had the right sign in 93% of pairs. The only three in oxides (Ga₂O₃ and ZnO) were all about 0.4 eV too shallow (34 to 71% of their depth). HSE06's gaps of GaN and AlN are 8% too narrow, and the other hybrids' 5 to 16% too wide. Oxides' gaps may be further off.", "relaxation_energies": "Missed. 20 were too large by 0.17 eV on average (53% of the measured mean), as an offset and not a factor, and the other hybrids' were larger still. In GaN about 0.07 eV of that comes from how the measured ones are defined. Changes within a host were good to 28%, and those over 0.1 eV had the right sign in 96% of pairs. Ten phonon energies were 37% too low, largely as they leave out the ions beyond the cell.", "light": "Missed. All 16 energies were too low, by 0.45 eV on average (17%; DD-r²SCAN's missed by 12% and HISS's by 11%) and by up to 1.3 in ZnO, though changes over 0.2 eV within a host all had the right sign. Ten widths in GaN were within 11% on average, but their order was unreliable.", "cross_sections": "Missed badly. 30 of 44 got a value. The 16 that release under three times their relaxation energy were off by a median factor of 10, and by up to 10⁵. The other 14 were off by a median factor of about 6,000, and by up to 10¹⁰ or more, nearly all too low, as were all 7 at attractive centres.", "barriers": "Missed. The cross-sections' own had a value for only 11, which missed by 0.02 eV on average, or as much as their size. Of the 16 classical barriers on the curves, 8 were under 0.1 eV, and the rest were 0.12 to 2.3 eV. So a high barrier or a small cross-section here doesn't show that the real capture is slow."}, "known_error": "A random sample, of 69 levels of 25 defects, was repeated in HSE06 in a cell about twice as large, at one k-point. In gaps over 2 eV the levels moved by 0.3% of the gap on average, the relaxation energies by 1.5% of their mean and the barriers by 5% of theirs. In narrower gaps those were 1.3%, 7% and 27%, the last mostly in a few cases. Cross-sections typically moved under twofold, but at worst by over 10⁵ (in Ge). By the later, fuller set of those repeats, about one in nine distances between the minima, and one in seven Huang–Rhys factors, moved by 10% or more. Searching 26 crossings in all coordinates changed their barriers by about 20% of their mean, and lowered 5 by over 0.1 eV. In a small cell, VASP's HSE06 repeated 172 sums of the two relaxation energies to 0.3% of their mean in the wider gaps, and to 0.5% in the narrower. In one more it ended in another electronic state, and was 55% higher. A barrier that rests on an extended curve is rough. Searching 47 defects again, with three times the random moves, found a state that was over 0.1 eV lower at 5 of their 154 stable charges (3%), all in oxides.", "definitions": "Q is the mass-weighted distance along the straight line from the higher charge's minimum (x = 0) to the lower's (x = 1). A charge's relaxation energy is its energy at the other's structure above its own minimum. Its phonon energy is from the cell's curvature along Q about that minimum, and its Huang–Rhys factor counts the phonons in its relaxation. A barrier on the curves is the least classical energy at which the two states meet, with the carrier at its band's edge. Tunnelling or a crossing off the line can make a real activation energy far lower, and a repulsive centre's field adds to it. Marcus's is (released − λ)²/4λ, for the mean relaxation energy λ, where the two are within twofold. A capture is inverted if it releases more than the final charge's relaxation energy. Light's energies are vertical ones, between the level and that band's edge. They're given where they lie in the gap and both charges keep the carrier on the defect, and don't show that it glows. A width is at half height, for a Gaussian. It takes one vibration along the line for all those in the cell, and so is narrower than they would give wherever soft and stiff ones both take part. A cross-section is for direct capture by many phonons alone, into one final structure, and is the coefficient over √(3kT/m), with the density-of-states mass. It leaves out capture through excited or hydrogen-like states, other vibrations, Auger capture and light, so a real one can be far larger. The carrier is taken to be in its band, though many oxides trap holes by themselves. A host's atom between the sites, with an empty site beside it, has sometimes just swung aside by about 1 Å, with its bonds whole. A small v is a vacancy.", "band_gap_eV": {"HSE06": 7.24, "DD-r²SCAN": 8.59, "HISS": 8.21, "r²SCAN": 5.99}, "level_above_valence_band_eV": {"HSE06": 2.95, "DD-r²SCAN": 3.41, "HISS": 3.32, "r²SCAN": 2.54}, "distance_between_the_minima_u½Å": {"HSE06": 2.89, "DD-r²SCAN": 2.96, "HISS": 2.97, "r²SCAN": 2.68}, "longest_move_of_an_atom_Å": {"HSE06": 0.19, "DD-r²SCAN": 0.2, "HISS": 0.19, "r²SCAN": 0.17}, "part_of_each_relaxation_energy_from_ions_beyond_the_cell_eV": 0.31, "states": [{"charge": -1, "net_spin_μB": 4, "structure_in_HSE06": "One Mn lies on an 8-fold site of Hf, with 6 O at 1.97 to 2.21 Å.", "relaxation_energy_eV": {"HSE06": 1.22, "DD-r²SCAN": 1.29, "HISS": 1.35, "r²SCAN": 1.07}, "phonon_energy_meV": {"HSE06": 33, "DD-r²SCAN": 34, "HISS": 35, "r²SCAN": 33}, "Huang_Rhys_factor": {"HSE06": 30.0, "DD-r²SCAN": 32.0, "HISS": 33.0, "r²SCAN": 27.0}}, {"charge": -2, "net_spin_μB": 5, "structure_in_HSE06": "One Mn lies on an 8-fold site of Hf, with 8 O at 2.17 to 2.42 Å.", "relaxation_energy_eV": {"HSE06": 1.41, "DD-r²SCAN": 1.51, "HISS": 1.55, "r²SCAN": 1.25}, "phonon_energy_meV": {"HSE06": 32, "DD-r²SCAN": 32, "HISS": 33, "r²SCAN": 32}, "Huang_Rhys_factor": {"HSE06": 38.0, "DD-r²SCAN": 40.0, "HISS": 41.0, "r²SCAN": 33.0}}], "electron_capture": {"reaction": "Mn_Hf(-1) + e⁻ → Mn_Hf(-2)", "centre": "repulsive", "energy_released_eV": {"HSE06": 4.29, "DD-r²SCAN": 5.18, "HISS": 4.89, "r²SCAN": 3.45}, "barrier_rests_on_an_extended_curve_in": "r²SCAN", "Marcus's_barrier_eV": {"HSE06": 1.68, "DD-r²SCAN": "over 2.5", "HISS": 2.04, "r²SCAN": 1.13}, "emitted_light_eV": {"HSE06": 2.88, "DD-r²SCAN": 3.67, "HISS": 3.34, "r²SCAN": 2.2}, "its_width_at_0_K_eV": {"HSE06": 0.62, "DD-r²SCAN": 0.64, "HISS": 0.65, "r²SCAN": 0.59}, "absorbed_light_that_frees_the_carrier_eV": {"HSE06": 5.5, "DD-r²SCAN": 6.47, "HISS": 6.24, "r²SCAN": 4.52}, "doubts_on_the_cross_section": "In HSE06 the capture releases over three times its relaxation energy, where one vibration gives far too little, and other routes usually take over. A point charge overstates the repulsion of so heavy or weakly screened a carrier.", "direct_multiphonon_cross_section_at_300_K_cm²": {"HSE06": "under 1e-24", "DD-r²SCAN": "under 1e-24", "HISS": "under 1e-24", "r²SCAN": "under 1e-24"}, "in_HSE06": {"coupling_eV_per_u½Å": 0.0036, "coupling_taken_at": "Mn_Hf(-2)", "Sommerfeld_factor_at_300_K": 8.7e-05}}, "hole_capture": {"reaction": "Mn_Hf(-2) + h⁺ → Mn_Hf(-1)", "centre": "attractive", "energy_released_eV": {"HSE06": 2.95, "DD-r²SCAN": 3.41, "HISS": 3.32, "r²SCAN": 2.54}, "barrier_rests_on_an_extended_curve_in": "DD-r²SCAN", "Marcus's_barrier_eV": {"HSE06": 0.51, "DD-r²SCAN": 0.72, "HISS": 0.6, "r²SCAN": 0.41}, "emitted_light_eV": {"HSE06": 1.74, "DD-r²SCAN": 2.11, "HISS": 1.97, "r²SCAN": 1.47}, "its_width_at_0_K_eV": {"HSE06": 0.52, "DD-r²SCAN": 0.53, "HISS": 0.55, "r²SCAN": 0.5}, "absorbed_light_that_frees_the_carrier_eV": {"HSE06": 4.37, "DD-r²SCAN": 4.91, "HISS": 4.87, "r²SCAN": 3.8}, "doubts_on_the_cross_section": "The coupling along the line is very weak, as it is where symmetry forbids it, so other vibrations, or a band just past the edge, may carry the capture. With the coupling at Mn_Hf(-2) instead, HSE06 gives 1.1e-24 cm². An attractive centre often captures much faster through its hydrogen-like states.", "direct_multiphonon_cross_section_at_300_K_cm²": {"HSE06": 7.6e-23, "DD-r²SCAN": "under 1e-24", "HISS": 4.2e-24, "r²SCAN": 2.3e-21}, "in_HSE06": {"coupling_eV_per_u½Å": 0.0009, "coupling_taken_at": "Mn_Hf(-1)", "Sommerfeld_factor_at_300_K": 42.0, "coefficient_at_300_K_cm³_per_s": 4.7e-16, "cross_section_cm²": {"150 K": 2.8e-23, "450 K": 3.5e-22}, "its_activation_energy_near_300_K_eV": 0.07}}, "agreement_between_methods": {"the_level_lies": {"in the gap's lower half": "HSE06, DD-r²SCAN, HISS and r²SCAN"}, "the_lower_barrier_on_the_curves_is": {"the hole's": "HSE06, DD-r²SCAN, HISS and r²SCAN"}, "the_electron's_capture_is": {"inverted": "HSE06, DD-r²SCAN, HISS and r²SCAN"}, "the_hole's_capture_is": {"inverted": "HSE06, DD-r²SCAN, HISS and r²SCAN"}, "range_of_λ_among_the_hybrids_as_percent_of_its_mean": 10}, "atoms_in_HSE06": {"orbital_that_takes_the_carrier": "By Löwdin's projections at x = 0.5 and one k-point, which can make like atoms differ, it has 62% on Mn1 (mostly d), 9% on O1 (mostly p), 9% on O2 (mostly p), 5% on O3 (mostly p) and 5% on O4 (mostly p), and 1% on the half of the atoms that is furthest from the defect.", "bonds_and_near_distances_that_change_most_Å_from_-1_to_-2": ["O5–Mn1 2.210 → 2.418", "O6–Mn1 2.210 → 2.418", "O1–Mn1 1.967 → 2.167", "O2–Mn1 1.967 → 2.167", "O8–Mn1 2.584 → 2.418", "O7–Mn1 2.584 → 2.418"], "columns": "atom | place at x = 0, in Å from the defect's middle | move to x = 1, in Å | moments at x = 0 and 1, in μB | Bader charges likewise", "nearest_atoms": ["O1 | 0.00 -1.96 -0.20 | 0.00 -0.18 0.01 | 0.01 0.04 | -1.48 -1.55", "O2 | 0.00 1.96 -0.20 | 0.00 0.18 0.01 | 0.01 0.04 | -1.48 -1.55", "O3 | -2.02 0.00 0.55 | -0.11 0.00 0.02 | 0.03 0.04 | -1.52 -1.55", "O4 | 2.03 0.00 0.55 | 0.11 0.00 0.02 | 0.03 0.04 | -1.52 -1.55", "O7 | 0.00 -1.28 2.25 | 0.00 0.00 -0.01 | 0.02 0.03 | -1.54 -1.55", "O8 | 0.00 1.28 2.25 | 0.00 0.01 -0.01 | 0.02 0.03 | -1.54 -1.55"]}, "curves_in_HSE06": {"columns": "x | Q in u½Å | the cell's energy in eV above its own minimum, of Mn_Hf(-1) | of Mn_Hf(-2). Brackets mark a point that the curve leaves out, as one charge's electrons are changing their state there or before it, and a dash one that wasn't obtained.", "points": ["-1.34 | -3.86 | 2.629 | (6.961)", "-1.02 | -2.94 | 1.426 | 5.033", "-0.70 | -2.01 | 0.625 | 3.433", "0.00 | 0.00 | 0.000 | 1.108", "0.25 | 0.72 | 0.066 | 0.609", "0.50 | 1.44 | 0.253 | 0.265", "0.75 | 2.17 | 0.540 | 0.065", "1.00 | 2.89 | 0.910 | 0.000", "1.37 | 3.94 | 1.571 | 0.134", "1.78 | 5.13 | 2.479 | 0.595", "2.20 | 6.35 | (3.618) | 1.399", "2.64 | 7.62 | – | 2.605"]}, "host_crystal": {"primitive_cell_Å": ["3.2906 3.2906 2.9854", "-3.2906 -3.2906 2.9854", "3.2906 -3.2906 -2.9854"], "supercell_matrix": [[3, 1, 1], [-1, 0, 2], [-2, -3, -2]], "nearest_image_Å": 13.7, "means_over_directions_in_r²SCAN": {"optical_permittivity": 3.72, "static_permittivity": 11.6, "mean_longitudinal_optical_phonon_meV": 95}, "masses_of_one_band_and_valley_in_HSE06": {"electron": {"density_of_states": 6.1, "harmonic_mean": 2.6}, "hole": {"density_of_states": 3.6, "harmonic_mean": 2.3}}}, "run_times": ["HSE06 relaxation and search for lower electronic states in our DFT code, 3 runs (180 atoms): 38 to 47 s each on one H100.", "HSE06 in our DFT code: both charges' relaxations, the points of both curves, and the searches for lower electronic states (180 atoms): 313 s on one H100.", "HSE06 relaxation of the perfect supercell, and band edges in the primitive cell, in our DFT code (180 atoms): 23 s on one H200.", "HSE06 electron–phonon couplings with the band edges in our DFT code (180 atoms): 326 s on one H100.", "DD-r²SCAN in our DFT code: both charges' relaxations, the points of both curves, and the searches for lower electronic states (180 atoms): 389 s on one H100.", "DD-r²SCAN relaxation of the perfect supercell, and band edges in the primitive cell, in our DFT code (180 atoms): 21 s on one H200.", "HISS in our DFT code: both charges' relaxations, the points of both curves, and the searches for lower electronic states (180 atoms): 359 s on one H100.", "HISS relaxation of the perfect supercell, and band edges in the primitive cell, in our DFT code (180 atoms): 57 s on one H200.", "r²SCAN in our DFT code: both charges' relaxations, the points of both curves, and the searches for lower electronic states (180 atoms): 1,612 s on 32 vCPUs (AMD EPYC 9755).", "r²SCAN relaxation of the perfect supercell, and band edges in the primitive cell, in our DFT code (180 atoms): 29 s on 32 vCPUs (AMD EPYC)."]}